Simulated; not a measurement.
{"formula": "NbOI2Cl", "space_group": "C2", "property": "spin–orbit splittings at the band edges", "method": {"name": "r²SCAN with spin–orbit coupling", "program": "dft", "known_error": "In our tests on 11 semiconductors with no atom heavier than tellurium, r²SCAN's split-off energies were typically 5% under the measured ones (in Carrier and Wei, arXiv:cond-mat/0403409), while its gaps are usually too narrow, and its spin splittings have had only one test against measurement (Sakano et al., arXiv:1205.3005)."}, "notes": ["The bands, and so the gap, were made self-consistent with spin–orbit coupling, with no atom moved.", "Coordinates of k are in the reciprocal axes of the conventional cell.", "The remaining notes are on the crystal's structure and ground state.", "The gap of a halide in r²SCAN+rVV10 is typically 25 to 35% too narrow, by our tests.", "With spin–orbit coupling a gap in r²SCAN+rVV10 is usually too narrow, so it needn't be nearer the real one than the gap without."], "values": {"r²SCAN_gap_without_the_coupling_eV": 1.33, "r²SCAN_gap_with_the_coupling_eV": 1.2, "valence_top_at": "near k = (0.12, 0, 0.08)", "conduction_bottom_at": "near k = (0.67, 0, −0.04)", "valence_spin_splitting_meV": 58, "valence_spin_splitting_coefficient_α_eV_Å": 0.38, "conduction_spin_splitting_meV": 28, "conduction_spin_splitting_coefficient_α_eV_Å": 0.1}, "structure": {"cell": {"a": 14.323, "b": 3.888, "c": 11.782, "beta": 117.94}, "sites": [["Nb", "4c", 0.1125, 0, 0.1791], ["O", "4c", 0.1054, 0.5343, 0.1688], ["I", "4c", 0.1047, 0.0396, 0.4001], ["I", "4c", 0.1802, 0.5404, 0.7372], ["Cl", "4c", 0.0872, 0.0463, 0.9495]], "relaxed_in": "r²SCAN+rVV10", "starting_structure": "a calculated one, made by putting other elements into a structure from the Materials Project or the Crystallography Open Database and relaxing it with the learned potential PET-OMat"}, "ground_state": {"method": "r²SCAN+rVV10", "program": "dft", "energy_above_hull_meV_per_atom": 2, "magnetic_order": "none"}, "notes_on_the_results": {"notes": ["Without the coupling, neither edge is a threefold level that lies clear of the other bands, so no split-off energy is given.", "Spins at the valence edge: the band's two branches lie 58 meV apart. The edge lies 0.096 Å⁻¹ from Γ, where time reversal makes them meet, and 22 meV higher than the band there. Near Γ they part by 2αk, with a linear coefficient α of 0.38 eV Å roughly along [2 0 3] and 0.05 across it. The spins keep mostly to one axis, roughly along [3 0 −1]. Their component along it makes up 97% of their squared length, with each direction of k weighted by its splitting squared. Rashba's pattern makes up 31% of the spins' squared length, with the same weights.", "Spins at the conduction edge: the band's two branches lie 28 meV apart. The edge lies 0.179 Å⁻¹ from the zone-boundary point k = (1, 0, 0), where time reversal makes them meet, and 14 meV lower than the band there. Near that point they part by 2αk, with a linear coefficient α of 0.10 eV Å roughly along [1 0 2], 0.07 along [3 0 −1], and next to nothing at right angles to both. The spins circle round the point at right angles to k, in Rashba's pattern. Their component along any one axis makes up at most 65% of their squared length, with each direction of k weighted by its splitting squared. Rashba's pattern makes up 85% of the spins' squared length, with the same weights."]}, "run_times": {"this_property": ["r²SCAN single point, 2 runs (10 atoms): 13 s (36 k-points) and 30 s (144 k-points) on 4 vCPUs (Intel Xeon).", "r²SCAN single point with band energies (10 atoms, 36 k-points, bands at 98 k-points): 10 s on 16 vCPUs (Intel Xeon).", "r²SCAN single point with band energies (10 atoms, 36 k-points, bands at 30 k-points): 31 s on 4 vCPUs (Intel Xeon).", "r²SCAN+SOC single point with band energies (10 atoms, 36 k-points, with a search for the band edges over many further k-points): 55 s on 16 vCPUs (Intel Xeon).", "Together these used 22 vCPU-minutes."]}}